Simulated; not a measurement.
{"fragment": "Ti(C2H5)CpCl2", "formula": "TiC7H10Cl2", "abbreviations": {"Cp": "cyclopentadienyl, C5H5"}, "face": "Al₃Ti(110)", "about": "Part of a network of reactions for the thermal atomic layer deposition of Al3Ti on itself. The slab was cut from the crystal at rev-vdW-DF2's lattice (a = 3.833, c = 8.610 Å), and is 8.1 Å thick, with its lowest 57% of atoms held and Al outermost. In rev-vdW-DF2 it had the lowest surface energy of 23 endings of 9 low-index faces that aren't polar, each in its smallest cell, at chemical potentials midway between those of the film's equilibria with its two neighbouring solids. In rev-vdW-DF2's tests of this slab with Cl, CO and an adatom, a finer k-mesh than the energies' moved an energy of adsorption by up to 0.03 eV (1.9%), a wider cell (where the site was the same) by 0.007 eV (0.5%), and more held layers by 0.07 eV (4.5%), where the percentages are of those energies' mean size.", "method": "Plane-wave PAW DFT. rev-vdW-DF2 made the structures and vibrations, from starts that learned potentials proposed, and r²SCAN+rVV10, optB88-vdW and RPBE are single points on those structures. optB88-vdW is close kin to rev-vdW-DF2, so their agreement shows little, and RPBE has no dispersion, so it binds large fragments too weakly. A star marks what is adsorbed. Each fragment is alone in its cell on a clean face, where a film that grows is crowded and rough. Energies are electronic, with no zero-point energy unless they say so. The slab is Al88Ti24, with its lowest 64 atoms held, in a cell of 1.87 nm² by 27.5 Å, with a dipole correction. Its k-mesh is 2×2 shifted for structures and 2×2 shifted for energies, which are extrapolated from a Gaussian smearing of 0.2 eV. Each energy had a search for lower electronic states. rev-vdW-DF2's also tested for a magnet, and the other methods have spin only where it found one. Free molecules and solids were relaxed in rev-vdW-DF2 too, in cells and meshes of their own, and each method has one cutoff for them and the slab. Atoms count as bonded within 1.22 times the sum of their covalent radii plus 0.1 Å, and hollows of different stacking aren't told apart. Wavenumbers are with the slab held still, so by the reduced mass the stretch of a bond to one of its atoms is too low, by up to about half where that atom is much the lighter.", "search": "The learned potential PET-MAD relaxed 112 starts, which were made by docking it at random sites. It then tried 96 changes to the lowest. Another learned potential relaxed 144 more starts. DFT relaxed 5 of the proposed structures. Its state came from none of those searches' starts, but from a second search or a saddle's descent.", "known_errors": ["Against 9 binding energies of H, O and small molecules on Ru, Rh and Ir, derived from measurements, the mean absolute error was 0.33 eV (29% of the mean size) in rev-vdW-DF2, 0.49 (43%) in r²SCAN+rVV10, 0.33 (29%) in optB88-vdW and 0.29 (25%) in RPBE. In rev-vdW-DF2, all of them were too strong. RPBE's error is mostly that of NH₃ and two alkanes, which it binds too weakly or not at all. In rev-vdW-DF2, 7 differences between them of over 0.2 eV (0.61 on average) were 25% off, and 100% had the right sign. So rev-vdW-DF2 missed our pass mark (0.2 eV and 25%, with differences under 50% off and 85% right in sign). Trends between faces are barely tested. No measured case had a halogen, a precursor or a large ligand, or was on Mo or a compound.", "In all 26 whole reactions that were checked against tabulated enthalpies (of metal halides, carbonyls and RuO₄), all four methods put the way from the gaseous precursor to the film too far uphill, by a mean 1.6 to 1.9 eV a molecule (47% to 57% of the mean size). Their spread doesn't show this error, and how it's shared among the steps is unknown.", "A random 75 early fragments were searched again, about three times as hard and from another seed. In rev-vdW-DF2 that found a state over 0.1 eV lower (3% of a mean formation energy) in 6 of them, by at most 0.8 eV. The larger ones among them had had about 50 to 65 starts on PET-MAD, where later ones have 112."], "first_starts_that_became_something_else_on_PET-MAD": {"Ti(C2H5)CpCl* + Cl*": 21, "TiCpCl* + C2H5* + Cl*": 5, "TiCpCl2* + C2H5*": 1}, "formation_energy_eV": {"reaction": "Ti(solid) + 7 CH4(g) + 2 HCl(g) → Ti(C2H5)CpCl2* + 10 H2(g)", "rev-vdW-DF2": 2.6, "r²SCAN+rVV10": 3.22, "optB88-vdW": 2.36, "RPBE": 5.44, "range": "3.08 eV, 90% of their mean size (0.86 eV without RPBE)", "signs": "agree"}, "in_rev-vdW-DF2": {"bonded": "Ti to 4 Al and 1 Ti; C to 1 Al (×3); Cl to 1 Al (×2)", "bonds_to_the_slab_Å": {"Ti1–Ti(s)": [2.66], "Ti1–Al(s)": [2.78, 2.91, 2.91, 2.97], "C2–Al(s)": [2.16], "C9–Al(s)": [2.49], "C11–Al(s)": [2.26], "Cl19–Al(s)": [2.42], "Cl20–Al(s)": [2.41]}, "own_bonds_Å": {"Ti1–C2": 2.42, "Ti1–H3": 2.08, "C2–C5": 1.53, "C9–C11": 1.46, "C11–C13": 1.46, "C13–C15": 1.38, "C9–C17": 1.4, "C15–C17": 1.43, "Ti1–Cl19": 2.41, "Ti1–Cl20": 2.42}, "bader_charge_e": -1.85, "bader_charges_e": {"Ti1": 1.1, "C2": -0.64, "C5": 0.01, "C9": -0.22, "C11": -0.45, "C13": -0.09, "C15": -0.04, "C17": -0.14, "Cl19": -0.76, "Cl20": -0.76}, "work_function_eV": {"clean": 4.31, "with_it": 4.12}, "d_band_centre_of_the_bonded_atoms_when_clean_eV": 1.23, "largest_move_of_a_slab_atom_Å": 0.18, "wavenumbers_cm-1": "55 68 76 88 106 117 123 147 153 157 170 172 183 197 201 210 242 252 264 319 372 532 557 574 728 746 779 808 834 866 881 904 948 964 983 1000 1049 1057 1098 1180 1195 1228 1280 1347 1360 1369 1389 1431 1439 1458 2755 2890 2903 2910 2956 2992 3098 3116 3128 3135", "poses_and_their_eV_above_it_on_the_structures_mesh": [["Ti to 4 Al and 1 Ti; C to 1 Al (×3); Cl to 1 Al (×2)", 0.0], ["Ti to 1 Al; Cl to 1 Al (×2)", 0.31], ["Cl to 1 Al (×2)", 0.36], ["Ti to 1 Al; Cl to 1 Al (×2)", 0.43]], "structure_Å": "Ti1 0.00 0.00 1.42; C2 0.07 -2.25 2.30; H3 -0.07 -1.38 2.98; H4 -0.86 -2.83 2.51; C5 1.29 -3.02 2.82; H6 2.24 -2.58 2.47; H7 1.31 -3.02 3.93; H8 1.26 -4.07 2.51; C9 -1.51 3.29 2.33; H10 -2.49 2.81 2.35; C11 -0.24 2.57 2.31; H12 -0.18 1.62 2.88; C13 0.79 3.57 2.57; H14 1.85 3.36 2.66; C15 0.18 4.81 2.69; H16 0.69 5.76 2.84; C17 -1.23 4.64 2.56; H18 -1.98 5.43 2.68; Cl19 2.19 0.30 2.39; Cl20 -2.25 -0.07 2.31; Ti(s) 0.04 0.05 -1.24; Al(s) 2.49 0.87 0.05; Al(s) -2.43 -0.77 0.00; Al(s) 0.29 2.58 0.11; Al(s) -0.18 -2.47 0.17; Al(s) -1.83 4.29 0.07"}, "notes_on_the_results": {"doubts": ["It is 0.31 eV higher in rev-vdW-DF2 in the lowest pose found with no bond past the usual limit."]}, "run_times": ["a search for a fragment's poses with the learned potential PET-MAD (132 atoms): 1,024 s on 16 vCPUs (AMD EPYC).", "relaxations with a learned potential, and not DFT (132 atoms): 23 s on one shared H100.", "rev-vdW-DF2 relaxation of a slab, 6 runs (112 to 132 atoms): 39 to 3,252 s each on 16 vCPUs (AMD EPYC, Intel Xeon).", "rev-vdW-DF2 single point on a slab, with a search for lower electronic states, 3 runs (112 to 132 atoms): 21 to 782 s each on 16 vCPUs (AMD EPYC, Intel Xeon).", "r²SCAN+rVV10 single point on a slab, with a search for lower electronic states, 2 runs (112 to 132 atoms): 121 s each on 16 vCPUs (AMD EPYC).", "optB88-vdW single point on a slab, with a search for lower electronic states, 2 runs (112 to 132 atoms): 41 to 66 s each on 16 vCPUs (AMD EPYC, Intel Xeon).", "RPBE single point on a slab, with a search for lower electronic states, 2 runs (112 to 132 atoms): 27 to 39 s each on 16 vCPUs (AMD EPYC).", "rev-vdW-DF2 force constants of an adsorbate by finite differences in the DFT code, 4 runs (132 atoms): 681 to 1,077 s each on 16 vCPUs (AMD EPYC, Intel Xeon)."]}